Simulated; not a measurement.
{"material": "amorphous C₅₀Si₅₀ at 2.539 g/cm³", "nominal_atomic_percent": {"C": 50.0, "Si": 50.0}, "how_its_cells_were_made": "Learned potentials (NEPs) cooled 6 melts of about 100 atoms (starting temperature 3500 to 4000 K) at 8.4 to 140 K/ps, at the stated density. Of several coolings of each, the amorphous one of lowest energy was annealed by the learned potential PET-MAD. The amorphous ones were 6 from the NEP fitted to PBEsol. VASP, in r²SCAN+rVV10 without spin, then relaxed each glass's atoms at 0 K. Springs hindered gas molecules from forming while it was hot. The density is an input. So fast a quench leaves far more dangling bonds than a real film has, and the composition may really crystallise or unmix.", "cell": "Number 2 of 6. One cell's values scatter about the glass's.", "atoms_in_the_cell": {"C": 50, "Si": 50}, "structure": {"method": "A learned potential's quench, last relaxed in r²SCAN+rVV10 by our DFT code.", "cubic_cell_side_angstrom": 10.945, "positions_angstrom": {"C": [[1.75, 4.8, 7.83], [3.98, 9.64, 8.11], [6.02, 2.49, 6.5], [0.86, 1.74, 0.89], [4.47, 9.22, 0.29], [8.12, 4.0, 5.0], [2.68, 0.3, 10.63], [3.15, 2.68, 5.43], [0.69, 0.99, 3.86], [9.15, 2.6, 2.43], [5.92, 7.01, 1.25], [4.67, 7.54, 4.25], [0.28, 2.23, 9.02], [9.79, 8.61, 3.49], [5.66, 10.48, 5.38], [5.27, 1.29, 9.49], [7.3, 10.12, 10.77], [3.84, 3.15, 1.24], [3.33, 7.04, 6.5], [8.5, 1.67, 10.35], [8.77, 4.0, 7.75], [0.09, 2.83, 5.9], [4.49, 3.95, 9.12], [1.49, 7.18, 3.9], [7.32, 7.16, 4.39], [5.93, 5.46, 6.94], [8.09, 0.64, 7.9], [6.04, 2.04, 3.49], [2.56, 9.71, 5.35], [10.8, 10.68, 6.69], [3.94, 6.64, 9.39], [8.54, 0.77, 4.76], [3.26, 6.41, 1.65], [8.51, 5.6, 2.39], [9.67, 10.65, 1.8], [0.33, 7.53, 0.69], [3.6, 0.3, 2.62], [10.41, 10.17, 9.78], [7.13, 5.76, 9.75], [6.59, 3.7, 0.76], [5.48, 4.72, 3.52], [10.23, 6.48, 9.14], [10.76, 5.95, 5.82], [6.65, 9.8, 2.84], [1.24, 8.06, 8.08], [1.66, 9.39, 2.22], [3.02, 2.43, 6.8], [1.62, 4.71, 10.75], [9.95, 4.23, 0.36], [1.03, 4.21, 3.09]], "Si": [[7.04, 5.64, 0.68], [5.01, 6.54, 5.87], [9.97, 4.29, 2.25], [4.32, 7.28, 0.21], [0.49, 6.31, 7.68], [1.19, 5.48, 4.48], [7.14, 4.0, 6.64], [2.95, 7.94, 4.86], [1.34, 2.72, 4.42], [5.42, 0.26, 3.46], [0.96, 9.27, 6.49], [2.89, 4.99, 9.34], [1.21, 2.93, 7.48], [2.11, 10.61, 3.65], [5.07, 2.99, 4.86], [3.17, 7.94, 8.17], [4.11, 10.14, 6.4], [8.38, 2.99, 0.68], [4.19, 10.56, 9.72], [2.64, 5.34, 6.31], [5.08, 3.0, 10.61], [0.08, 8.28, 9.67], [2.52, 4.63, 1.45], [8.98, 10.78, 0.06], [4.7, 2.44, 7.94], [3.08, 10.06, 1.19], [6.19, 8.64, 4.3], [8.64, 7.23, 3.25], [2.8, 1.57, 1.19], [10.42, 0.98, 5.37], [8.53, 10.26, 3.31], [0.46, 3.21, 10.69], [7.12, 0.74, 6.18], [9.72, 10.67, 8.06], [0.88, 0.67, 10.18], [8.66, 5.47, 8.94], [5.51, 5.55, 8.8], [9.74, 4.24, 6.02], [5.5, 3.34, 2.25], [7.98, 2.36, 3.89], [6.27, 9.13, 0.99], [10.77, 9.09, 1.92], [10.93, 5.81, 10.8], [10.6, 1.29, 2.25], [7.28, 5.32, 3.93], [7.06, 0.61, 9.61], [10.9, 7.76, 4.89], [9.21, 2.28, 8.7], [1.79, 7.51, 2.08], [4.84, 6.41, 2.75]]}}, "density": {"method": "It's an input.", "g_per_cm3": 2.54}, "pressure": {"method": "The static pressure at that density, in r²SCAN+rVV10 by our DFT code.", "known_error": "It was within 1.5 GPa of VASP's in 19 films. It depends on the quench, and isn't a prediction of a deposited film's stress.", "caution": "Some of these results are doubtful; see the notes after them.", "gpa": -13.9, "notes_on_the_results": {"caution": ["At this density the quenched network is strongly stretched, so the values below aren't those of a film that is free of stress."]}}, "thermal_conductivity": {"method": "Calculated by the harmonic theory of Allen and Feldman, in r²SCAN+rVV10 without spin, by our plane-wave PAW DFT code. That relaxed the cell's atoms again at its volume, to 0.003 eV/Å, and found its force constants by perturbation theory, at 500 eV and the k-point (¼, ¼, ¼). They were interpolated to 4×4×4 wavevectors, with the long-ranged forces of the Born charges. A mode's diffusivity sums its couplings to the others by the heat flux, and we gave that sum's delta function a Gaussian's standard deviation of 1.7 meV, which is four spacings of the lower half of the modes. The modes have Bose–Einstein statistics, and the structure is frozen at every temperature. Anharmonicity, the long free paths of sound waves, any electrons' heat and a film's interfaces are left out.", "known_error": "It failed its check, and can read far too low. For 17 films of silicon nitride, silicon and carbon at room temperature, it gave a median 0.7 of the measured value, and 0.4 to 1.0 for eight in ten. It told them apart no better than one constant does. Hydrogenated silicon came out at a third of the measured value, and a bulk diamond-like carbon at under a tenth. Three carbon films read 0.8 to 1.5 at room temperature, and 0.4 to 0.9 at 100 K.", "cautions": ["Some of these results are doubtful; see the notes after them."], "at_300_k_w_per_m_k": 1.31, "along_x_y_and_z_at_300_k_w_per_m_k": [1.32, 1.21, 1.41], "by_temperature_w_per_m_k": {"100 K": 0.532, "150 K": 0.841, "200 K": 1.06, "250 K": 1.21, "300 K": 1.31, "400 K": 1.44, "500 K": 1.51, "600 K": 1.56}, "notes_on_the_results": {"cautions": ["In this cell, halving or doubling the Gaussian changes the value at 300 K by 13%.", "In this cell, halving or doubling the Gaussian changes the value at 100 K by 26%."]}}, "dielectric_response": {"method": "Perturbation theory in r²SCAN+rVV10 by our DFT code, on a shifted 2×2×2 mesh, with the ions' part from the harmonic modes at Γ. One soft mode can dominate that part in a cell.", "known_error": "These weren't checked against measurements, and defect levels in a quenched cell's gap can inflate them. In 16 cells the electronic constant was a median 7% above that of a method in VASP, and the static one 11%.", "electronic_dielectric_constant": 7.83, "static_dielectric_constant": 12.3, "mean_born_charges_e": {"C": -2.63, "Si": 2.63}}, "run_times": ["r²SCAN+rVV10 relaxation, perturbation theory with a field and Allen–Feldman sums in our DFT code (100 atoms): 578 s on 16 vCPUs (AMD EPYC)."]}